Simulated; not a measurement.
{"formula": "La5YN6", "space_group": "C2/m", "property": "orbital make-up of the electronic states", "method": {"name": "r²SCAN, with Löwdin's projections of the states", "program": "our DFT code", "known_error": "In our tests on 61 crystals, our DFT code and VASP agreed within 0.05 eV on a centre and 1 point on a share nine times in ten, but another choice of orbitals often changes a share by 10 to 60% of itself, and typically moves a centre by 0.1 eV, or by 0.3 for an early metal's d and 0.7 for a metal's p."}, "notes": ["Our DFT code projects the states on free atoms' orbitals, made orthogonal by Löwdin's method, and our own script averages over energy, so counts and shares are approximate.", "A shell's centre is the mean energy of the middle 80% of its filled states, over all its element's atoms, and its marks are the means around their 10% and 90% points. Its count includes its share of the bonds, so a formally empty shell has one too.", "What a shell has below the lowest energy that is counted, as in the 2s bands of N, O and F, is left out, so its count can be short.", "Energies are from the valence-band top, and states are counted down to −12 eV. A shell may have gaps between its marks, so its centre is a mean and needn't be a level. Weight in a distant band can pull a mark far out, and the centre too.", "The shares of the highest filled and the lowest empty state are means over any states that are degenerate with them. Those within 0.3 eV can differ, since a flatter band nearby can outweigh that state.", "The rest of the states lies in shells that aren't named, such as most elements' outer s, or in no orbital, as between the atoms. Most metals' empty p shells aren't projected on, so their neighbours' counts and shares take in part of that weight.", "The d shells of La and Y are wide enough to take in part of the neighbours' states, so their weight in the filled states can be too high.", "The f shell of La is empty in the free atom, so its count is mixed in from other states, and its weight in the filled states depends much on the projection.", "r²SCAN puts the empty f levels of La too low, so their share of the lowest empty states can be too high."], "caution": "The crystal's structure or ground state is in some doubt; see the notes after the results.", "values": {"filled_shells": {"La 5d": {"electrons_per_atom": 1.5, "centre_eV": -1.69, "lower_mark_eV": -6.6, "upper_mark_eV": -0.6}, "La 4f": {"electrons_per_atom": 0.2, "centre_eV": -1.16, "lower_mark_eV": -5.1, "upper_mark_eV": -0.4}, "Y 4d": {"electrons_per_atom": 1.4, "centre_eV": -1.54, "lower_mark_eV": -6.6, "upper_mark_eV": -0.6}, "N 2p": {"electrons_per_atom": 4.0, "centre_eV": -1.31, "lower_mark_eV": -2.3, "upper_mark_eV": -0.4}}, "shares_within_0.3_eV_of_the_valence_band_top_percent": {"N 2p": 77, "La 5d": 8, "La 4f": 4, "Y 4d": 2, "the rest": 9}, "shares_within_0.3_eV_of_the_conduction_band_bottom_percent": {"La 5d": 77, "Y 4d": 10, "N 2p": 9, "La 4f": 3, "the rest": 1}, "shares_of_the_highest_filled_state_percent": {"N 2p": 86, "La 5d": 2, "La 4f": 2, "the rest": 11}, "shares_of_the_lowest_empty_state_percent": {"La 5d": 88, "Y 4d": 11}}, "structure": {"cell": {"a": 6.42, "b": 11.121, "c": 6.408, "beta": 109.45}, "sites": [["La", "2a", 0, 0, 0], ["La", "4g", 0, 0.3361, 0], ["La", "4h", 0, 0.1673, 0.5], ["Y", "2d", 0, 0.5, 0.5], ["N", "4i", 0.2609, 0, 0.7464], ["N", "8j", 0.2417, 0.3397, 0.7436]], "relaxed_in": "r²SCAN", "starting_structure": "a calculated one from the Alexandria database"}, "ground_state": {"method": "r²SCAN", "program": "our DFT code", "energy_above_hull_meV_per_atom": 36, "magnetic_order": "none"}, "notes_on_the_results": {"notes": ["The remaining notes are on the crystal's structure and ground state.", "In r²SCAN, a gap as narrow as this crystal's is often half the real one, or less."]}, "run_times": {"this_property": ["Our DFT code, r²SCAN single point with density of states (12 atoms, 180 k-points, 1,089-point k-mesh for the density of states): 36 s on 16 vCPUs (AMD EPYC)."]}}